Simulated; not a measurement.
{"formula": "Cs2KInH6", "space_group": "Fm-3m", "property": "effective masses", "method": {"name": "r²SCAN without spin–orbit coupling or phonons, as the bare bands' conductivity masses, averaged over each edge's carriers at 300 K", "program": "The DFT code and BoltzTraP2 26.3.1", "known_error": "We have no test on bands as narrow as its holes', whose masses depend strongly on the functional, and whose real carriers often hop as small polarons, while in our tests the electrons' masses of 12 semiconductors were 8% off HSE06's."}, "notes": ["The distance to the next band is the least at one k-point, among the states within 0.1 eV of the edge.", "The remaining notes are on the crystal's structure and ground state.", "The gap in r²SCAN is typically 20 to 30% too narrow, by our tests."], "structure": {"cell": {"a": 9.163}, "sites": [["Cs", "8c", 0.25, 0.25, 0.25], ["K", "4a", 0, 0, 0], ["In", "4b", 0.5, 0.5, 0.5], ["H", "24e", 0.2859, 0, 0]], "relaxed_in": "r²SCAN", "starting_structure": "a calculated one from the Alexandria database"}, "values": {"electron_mass_mₑ": 0.38, "electron_density_of_states_mass_mₑ": 0.37, "effective_density_of_conduction_states_at_300_K_per_cm3": 5.7e+18, "conduction_bottom_at": "Γ", "distance_to_the_next_conduction_band_eV": 3.42, "hole_mass_mₑ": 8.3, "hole_density_of_states_mass_mₑ": 21, "effective_density_of_valence_states_at_300_K_per_cm3": 2.3e+21, "valence_top_at": "W", "distance_to_the_next_valence_band_eV": 0.0}, "ground_state": {"method": "r²SCAN", "program": "dft", "energy_above_hull_meV_per_atom": 0, "magnetic_order": "none"}, "run_times": {"this_property": ["r²SCAN single point with band energies, 3 runs (10 atoms, 4×4×4 k-mesh): from 6 s (bands at 10 k-points) to 8 s (bands at 53 k-points) on 4 vCPUs (Intel Xeon), summing to 21 s.", "r²SCAN single point with band energies, 3 runs (10 atoms, 4×4×4 k-mesh): from 5 s to 6 s (both of those: bands at 320 k-points) on 16 vCPUs (Intel Xeon), summing to 17 s.", "BoltzTraP2, band interpolation and Boltzmann transport (10 atoms, 3 bands, 167 irreducible k-points): 7 s on 4 vCPUs (AMD EPYC).", "Together these used 6.4 vCPU-minutes."]}}